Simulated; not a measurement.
{"formula": "CaNiGa2", "space_group": "Cmcm", "property": "optical response and colour of a metal", "method": {"name": "r²SCAN", "program": "dft", "known_error": "In our tests on 21 metals, its reflectance near 633 nm missed the measured one by 4 percentage points in the median, but by 19 to 28 in copper, TiN and AuAl₂, and in an earlier test by 38 in VN."}, "notes": ["The spectrum is that of independent particles, without local fields or spin–orbit coupling. The free electrons' damping isn't calculated, but taken as 0.1 eV. The transitions between bands are smeared by 0.1 eV, and their lifetimes, which would smooth peaks and dips, are left out.", "A reflectance is a flat surface's at normal incidence, and the colour is that of its mirror reflection in daylight. They and ε are means over polarisations. The film is free-standing and has that mean ε, and the sunlight is AM1.5G. The sphere is far smaller than the wavelength, and a value for a range is a mean over photon energy. The dip is the lowest clear local minimum from 390 to 750 nm, and its place is only rough.", "The lowest plasmon is taken as the first energy at which ε₁ rises through zero with an ε₂ under 2, or under 5 if that zero is sharp. The strongest peak of energy loss can lie far higher. Over 8 eV ε₁ often grazes zero, so the plasmon can be many eV wide, and another zero could have counted. Its energy hasn't been tested against measurement."], "values": {"unscreened_plasma_energy_of_free_electrons_eV": 5.03, "least_unscreened_plasma_energy_over_polarisations_eV": 3.86, "polarisation_of_plasmon_and_onset": "along c", "lowest_plasmon_eV": 13.66, "interband_onset_eV": null, "reflectance_percent": {"450 nm": 46, "550 nm": 46, "633 nm": 55, "650 nm": 57}, "permittivity_at_633_nm": {"ε1": -4.6, "ε2": 12}, "dip_in_reflectance": {"wavelength_nm": 480, "reflectance_percent": 43}, "interband_ε2": {"0.5 eV": 44, "0.75 eV": 44, "1 eV": 29, "1.25 eV": 20, "1.5 eV": 17, "2 eV": 12, "3 eV": 12, "5 eV": 6.0}, "plasmonic_quality_−ε1/ε2_at_633_nm": 0.37, "colour_CIELAB": {"L*": 74, "a*": 6, "b*": 2, "C*": 6}, "sunlight_absorbed_by_an_opaque_piece_percent": 40, "daylight_through_a_10_nm_film_percent": 37, "width_of_hyperbolic_range_eV": 0.0, "absorption_of_a_small_sphere_in_water_um2_per_um3": {"400 to 700 nm": 21, "700 to 1350 nm": 6.0}, "mean_interband_ε2_from_800_to_2500_nm": 30}, "structure": {"cell": {"a": 4.003, "b": 10.407, "c": 6.898}, "sites": [["Ca", "4c", 0, 0.0552, 0.25], ["Ni", "4c", 0, 0.7813, 0.25], ["Ga", "8f", 0, 0.3349, 0.0573]], "relaxed_in": "r²SCAN", "starting_structure": "a measured one from the Crystallography Open Database"}, "ground_state": {"method": "r²SCAN", "program": "dft", "energy_above_hull_meV_per_atom": 5, "magnetic_order": "none"}, "notes_on_the_results": {"notes": ["The free electrons' plasma energy is 5.03 eV (5.2 along a, 3.9 along b and 5.8 along c). The plasmon is given for light polarised along c, where the crystal conducts best. That polarisation's ε₁ first rises through zero at 2.41 eV, but with an ε₂ of 8.3 that is too damped to count as a plasmon. The lowest zero that is sharp, or has little loss, is the plasmon at 13.66 eV.", "For light polarised along c, the ε₂ of the transitions between bands is already over 1 at 0.3 eV, the lowest energy that is looked at, so no onset is given. A clear window, in which it stays under 1 just above the plasmon, is looked for only where the plasmon lies under 5 eV.", "At 633 nm, depending on the polarisation, it reflects 53% along a, 57% along b and 57% along c, a contrast of 4 points.", "The absorption of a small sphere of it in water has no strong, clear peak between 0.5 and 5 eV, but rises to 80 μm² per μm³ by 5 eV. The sphere's plasmon needs ε₁ near −3.5 and a small ε₂.", "From 2.17 eV to 3.29 eV, ε₁ is negative for one polarisation and positive for another, and that is the widest of several such stretches. But to count as hyperbolic it has to be larger in size than ε₂ in both, and no such range is 0.05 eV wide. Within that stretch it comes nearest at 2.96 eV, where ε is −1.2 + 12i along a, −2.9 + 10i along b and 3.8 + 14i along c."]}, "run_times": {"this_property": ["r²SCAN single point with independent-particle optics (8 atoms, 480 k-points, 63 empty bands): 21 min on 4 vCPUs (AMD EPYC)."]}}